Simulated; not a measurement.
{"formula": "Y3Al5O12", "space_group": "Ia-3d", "property": "point defect", "of": {"defect": "Zr on Al's site", "site": ["Al", "16a", 0, 0, 0]}, "method": {"name": "HSE06 supercell at one k-point, with the atoms relaxed from where r²SCAN left them after a search in PBEsol, and corrected for its size, with r²SCAN's changes of energy in a larger supercell of 160 atoms", "program": "VASP 6.6.1, with our DFT code for the band gap and the permittivities, and pydefect 0.10.1 for the correction", "known_error": "Twenty donors' levels were 0.13 eV from measured ones on average, but the eight deeper than 0.1 eV were 0.3 off and the worst 1.2; those tests had no larger supercell and no relaxation in the hybrid. This method failed a later check on impurities of many sorts, though it would have passed without the cases in Ge. It missed 11 of 52 measured levels, and we allowed at most a fifth. With each missed one put at a band edge, it was off by 17% of the gap on average, and a guess of mid-gap by 24%. That leaves out 54 more, which it hadn't settled or hadn't been run for. Of the 33 in hosts other than Ge it missed 2, and was off by 9%, against that guess's 24%."}, "notes": ["Where Zr has a partly filled d or f shell, its levels are less sure, since its starting structures and spins come from semilocal functionals, and a hybrid too can misplace such a shell.", "Each charge's spin was chosen at a k-point that splits degenerate levels, and in PBEsol unless another came close there, so a higher one may be the true one. Only the nearest neighbours are listed, so longer bonds may be left out. An element's sites are numbered in the order in which the structure lists them.", "The remaining notes are on the crystal's structure and ground state.", "The gap in r²SCAN is typically 20 to 30% too narrow, by our tests."], "caution": "Some of these results are doubtful; see the notes after them.", "structure": {"cell": {"a": 12.01}, "sites": [["Y", "24c", 0.125, 0, 0.25], ["Al", "16a", 0, 0, 0], ["Al", "24d", 0.375, 0, 0.25], ["O", "96h", 0.0307, 0.0504, 0.6489]], "relaxed_in": "r²SCAN", "starting_structure": "a measured one from the Crystallography Open Database"}, "values": {"host_band_gap_eV": 6.31, "stable_charges": null, "transition_levels": [{"charges": "+1/0", "above_valence_band_eV": null, "below_conduction_band_eV": null}, {"charges": "0/-1", "above_valence_band_eV": null, "below_conduction_band_eV": null}]}, "ground_state": {"method": "r²SCAN", "program": "our DFT code", "energy_above_hull_meV_per_atom": 0, "magnetic_order": "none"}, "notes_on_the_results": {"notes": ["Charges from +1 to −1 were calculated, in a supercell of 80 atoms whose images lie 10.4 Å apart. There, at one mean-value k-point, away from Γ, VASP relaxed 27 defect structures with PBEsol, and then, with r²SCAN, the best at each charge that the defect held. A relaxation stops, often at its first step in the second functional, once it is predicted to gain under 4 meV more in the first or 8 meV in the second, and that gain is counted. One that runs out of steps may have up to 50 meV left. The size correction (after Kumagai and Oba) uses a static permittivity of 11.1. Each of two sites of Al had its own search through the charges. The numbers here are for the site Al1, on which the defect costs least in r²SCAN, to within 0.05 eV, at a charge of 0.", "VASP then relaxed the perfect cell and four of the defect's structures in HSE06, on the same lattice. The perfect cell's atoms moved by up to 0.01 Å, which gained 0.02 eV, and the defect's structures were given the same moves beforehand. The valence-band top is the perfect cell's highest level, moved by r²SCAN's step from its k-point to the true top. The gap of 6.31 eV is HSE06's by our DFT code on r²SCAN's structure, plus the 0.05 eV by which relaxing widened it at the cell's k-point.", "With r²SCAN, VASP also relaxed the states that are stable or nearly so in a larger supercell, of 160 atoms whose images lie 12.0 Å apart, and corrected them likewise. That changed their energies by −0.02 eV at +1, −0.05 eV at 0 and −0.07 eV at −1. HSE06 wasn't run in that cell, and its energies at those charges are given the same changes.", "As the Fermi level rises through the gap, the defect's charge seems to go from +1 to 0, then −1. (+1/0) isn't settled: at a charge of 0, the study in r²SCAN, with self-interaction taken out, traps its electron, and the hybrid binds it less than that study does, and by under 0.6 eV if at all, starting from a structure from that study. Whatever that state's energy, the charges +1 and −1 cross 5.94 eV above the valence-band top and 0.36 eV below the conduction-band bottom, so the donor level is at least that deep. (0/−1) isn't settled: at a charge of 0, the study in r²SCAN, with self-interaction taken out, traps its electron, and the hybrid binds it less than that study does, and by under 0.6 eV if at all, starting from a structure from that study. The charge of −1 may not be stable at all, since the state at a charge of 0 may lie lower.", "Counting from the valence-band top, the study from r²SCAN's energies, in HSE06's gap of 6.26 eV on r²SCAN's structure, has (+1/0) at 5.32 eV. That study's energy at a charge of 0 isn't plain r²SCAN's, whose self-interaction tends to spread a carrier. The trapped electron's energy is taken from its orbital, as calculated in the same structure without that carrier.", "At a charge of +1, it has 6 O at 2.06 Å, where Al had 6 O at 1.93 Å. At a charge of −1, it has 6 O at 2.04 to 2.17 Å, where Al had 6 O at 1.93 Å.", "The defect's own relaxation in HSE06 gained 0.03 eV at +1 and 0.01 eV at −1. With self-interaction taken out, the study in r²SCAN traps an electron 0.94 eV from the conduction-band bottom, at a charge of 0. Methods can differ by half an eV or more on such a carrier, even on one structure.", "The levels on the other site are only for information, and are from r²SCAN's energies in the first supercell, counted from HSE06's valence-band top. On Al2 it costs 1.33 eV more in mid-gap, and has (+1/0) at 5.11 eV.", "These further numbers aren't settled. A state at a charge of 0 isn't counted, since a carrier is bound less than in r²SCAN with its self-interaction taken out. If it is counted, then by HSE06's own states, at +1, 0 and −1, (+1/0) lies 0.44 eV below the conduction-band bottom, and (0/−1) lies 0.29 eV below the conduction-band bottom.", "No starting structure put a second electron into the first one's distortion, so a state with two may lie lower than any here, which would deepen its level or add one.", "HSE06 often makes so wide a gap too narrow, by a few tenths of an eV or, in the widest, by over 2 eV, so levels may lie further from one edge or both than is given, and one just inside the true gap may be missed.", "The functionals r²SCAN and DD-RSH-CAM agree that this defect can turn positive (a donor level), but not on whether it can also turn negative (an acceptor level): in r²SCAN it is stable at a charge of +1 and 0; in DD-RSH-CAM at +1, 0 and −1. A level counts here however deep it is, and needn't dope the crystal. Further charges may be stable in each. The defect has no settled list of charges in HSE06. The one level that can be compared is (+1/0): r²SCAN and DD-RSH-CAM put it 85% and 88% of the way up their gaps, and differ by 3% of the gap. Levels that aren't settled in HSE06 are left out of this comparison, and the functionals may differ more on those. These results aren't independent: each hybrid starts from r²SCAN's structures and spins and tries no other charge, and r²SCAN takes HSE06's band edges."]}, "run_times": {"this_property": ["Our DFT code, r²SCAN single point (80 atoms, 3×3×3 k-mesh): 9 s on 16 vCPUs (AMD EPYC).", "Our DFT code, HSE06 single point with band energies (80 atoms, 2×2×2 k-mesh, bands at 1 k-point): 2.5 min on 32 vCPUs (AMD EPYC).", "Our DFT code, r²SCAN single point with band energies (80 atoms, 3×3×3 k-mesh, bands at 4 k-points): 14 s on 16 vCPUs (AMD EPYC).", "Our DFT code, r²SCAN DFPT Γ-point phonons, permittivity and Born charges with their ground state (80 atoms, 3×3×3 k-mesh, further k-points of its own for the field's response): 4.8 min on 16 vCPUs (AMD EPYC).", "pydefect, finite-size charge corrections, 44 runs: 2 to 3 s each on 4 vCPUs, summing to 1.8 min.", "Its runs, timed or not, include those on the perfect crystal, and the semilocal search for the defect's structures."]}}